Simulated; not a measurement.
{"formula": "Zr6PTe2", "space_group": "P-62m", "property": "plasma frequency and Fermi velocity", "method": {"name": "r²SCAN", "program": "The DFT code and BoltzTraP2 26.3.1", "known_error": "In our tests on 28 metals, its plasma frequencies missed the measured ones by 13% in the median and were mostly too high, most of all in the magnets Fe and FeSn, at 1.7 and 2.6 times the measured."}, "notes": ["BoltzTraP2 interpolated the bands from 594 irreducible k-points. The sums over the Fermi surface are at 300 K, without spin–orbit coupling. The plasma frequency is Drude's, unscreened. All electrons are taken to have one mean free path λ, which isn't calculated. Correlations that make electrons heavier are left out."], "structure": {"cell": {"a": 7.654, "c": 3.759}, "sites": [["Zr", "3f", 0.3811, 0, 0], ["Zr", "3g", 0.7558, 0, 0.5], ["P", "1a", 0, 0, 0], ["Te", "2d", "1/3", "2/3", 0.5]], "relaxed_in": "r²SCAN", "starting_structure": "a calculated one from the Alexandria database"}, "values": {"plasma_frequency_eV": 1.96, "rms_fermi_velocity_1e5_m_per_s": 1.74, "resistivity_times_mean_free_path_1e-16_ohm_m2": 24.5, "lowest_plasma_frequency_eV": 1.72, "highest_plasma_frequency_eV": 2.37, "resistivity_times_mean_free_path_along_best_axis_1e-16_ohm_m2": 16.9, "resistivity_times_mean_free_path_along_worst_axis_1e-16_ohm_m2": 31.8}, "ground_state": {"method": "r²SCAN", "program": "dft", "energy_above_hull_meV_per_atom": 59, "magnetic_order": "none"}, "notes_on_the_results": {"notes": ["The plasma frequency is 1.72 eV in the ab plane and 2.37 along c, with a root mean square of 1.96. On their own k-mesh, these sums have 1.03 states per eV and atom at the Fermi level.", "The resistivity times λ is 31.8 × 10⁻¹⁶ Ω m² in the ab plane and 16.9 along c, with a harmonic mean of 24.5."]}, "run_times": {"this_property": ["r²SCAN single point with band energies (9 atoms, 275 k-points, bands at 49 k-points): 18 s on 4 vCPUs (AMD EPYC).", "r²SCAN single point with band energies, 6 runs (9 atoms, 275 k-points): from 12 s (bands at 120 k-points) to 23 s (bands at 594 k-points) on 16 vCPUs (AMD EPYC), summing to 1.8 min.", "BoltzTraP2, band interpolation and Boltzmann transport, 4 runs (9 atoms, 7 bands): from 4 s (49 irreducible k-points) to 5 s (594 irreducible k-points) on 4 vCPUs (AMD EPYC), summing to 18 s.", "Together these used 31 vCPU-minutes."]}}